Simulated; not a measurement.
{"formula": "ScRh6Ir", "space_group": "Fm-3m", "property": "relaxed structure and formation energy", "method": {"name": "r²SCAN", "program": "dft", "known_error": "On alloys and other crystals with few anions or none in our tests, it missed measured formation enthalpies by 0.05 eV per atom and volumes by 1.5% on average. Its competing phases and elements may have used one too. Put on one zero, their energies agreed within 0.13 meV per atom in nine of ten, but about one magnetic run in fifty ended in another state."}, "notes": ["A learned potential took the relaxation's first steps, and DFT finished it. No distortion of lower symmetry was looked for, except any that an order of spins or orbitals brings, so the crystal may be unstable against one.", "The values with spin–orbit coupling rest on a further run, with no atom moved. All the others leave it out.", "The hull is built from a list of measured and predicted phases of these elements, in the same method. Most of those were relaxed by a learned potential and then loosely by DFT, which in a few left the potential's cell as it was.", "In our tests the cohesive energies of 22 transition metals missed by 0.4 eV per atom on average, and a compound carries its elements' errors in proportion.", "The states at the Fermi level are averaged over about 0.1 eV.", "The formation energy is relative to hcp Sc (ferromagnetic in r²SCAN, unlike the real metal; the moments lower that metal by about 40 meV per Sc atom), fcc Rh and fcc Ir.", "Our list of phases has no other structure of this formula, so none was compared."], "values": {"formation_energy_eV_per_atom": -0.389, "energy_above_hull_meV_per_atom": 0, "cohesive_energy_eV_per_atom": 5.86, "band_gap_eV": 0.0, "states_at_fermi_level_per_eV_per_atom": 0.78, "unenhanced_sommerfeld_coefficient_mJ_per_K2_per_mol_of_atoms": 1.85, "density_g_per_cm3": 12.51, "volume_Å3_per_atom": 14.18, "magnetic_order": "none", "formation_energy_with_spin_orbit_eV_per_atom": -0.395, "band_gap_with_spin_orbit_eV": 0.0, "states_at_fermi_level_with_spin_orbit_per_eV_per_atom": 0.77, "dimensions_of_bonding": 3, "is_polar": false, "nearest_neighbours_Å": {"Rh–Ir": 2.72, "Sc–Rh": 2.72}, "neighbours": {"Sc": "12 Rh at 2.72 Å [cuboctahedron]", "Rh": "2 Sc at 2.72 Å, 8 Rh at 2.72 Å and 2 Ir at 2.72 Å [cuboctahedron]", "Ir": "12 Rh at 2.72 Å [cuboctahedron]"}, "shortest_distances_of_other_pairs_Å": {"Sc–Ir": 3.84}, "lowest_mixture_of_other_formulas": [{"formula": "ScRh7", "space_group": "Fm-3m", "share_of_atoms": 0.857, "formation_energy_eV_per_atom": -0.364, "structure_is_from": "Alexandria"}, {"formula": "ScIr7", "space_group": "Fm-3m", "share_of_atoms": 0.143, "formation_energy_eV_per_atom": -0.389, "structure_is_from": "Alexandria"}], "energy_above_that_mixture_meV_per_atom": -21}, "structure": {"cell": {"a": 7.684}, "sites": [["Sc", "4a", 0, 0, 0], ["Rh", "24d", 0, 0.25, 0.25], ["Ir", "4b", 0.5, 0.5, 0.5]], "relaxed_in": "r²SCAN", "before_relaxation": {"source": "a calculated one from the Open Quantum Materials Database", "space_group": "Fm-3m", "cell": {"a": 7.742}, "sites": [["Sc", "4a", 0, 0, 0], ["Rh", "24d", 0, 0.25, 0.25], ["Ir", "4b", 0.5, 0.5, 0.5]]}}, "notes_on_the_results": {"notes": ["The relaxed crystal is itself among the listed phases, one from OQMD.", "No lower state came from starting with parallel or opposed spins."]}, "run_times": {"relaxation_and_ground_state": ["The learned potential PET-MAD, first guess at the structure, which DFT may not use (8 atoms): 12 s on 4 vCPUs (AMD EPYC).", "r²SCAN single point, 15 runs: from 5 s (8 atoms, 7×7×7 k-mesh, light settings) to 27 s (16 atoms, 216 k-points, spin-polarised, light settings) on 4 vCPUs, summing to 2.6 min.", "r²SCAN single point (16 atoms, 256 k-points, spin-polarised, light settings): 14 s on 16 vCPUs (AMD EPYC).", "r²SCAN relaxation (8 atoms, 7×7×7 k-mesh, 4 steps): 11 s on 4 vCPUs (AMD EPYC).", "r²SCAN single point with band energies (8 atoms, 7×7×7 k-mesh, bands at 72 k-points): 13 s on 4 vCPUs (AMD EPYC).", "r²SCAN single point with density of states (8 atoms, 6×6×6 k-mesh, 12×12×12 k-mesh for the density of states): 8 s on 4 vCPUs (AMD EPYC).", "r²SCAN+SOC single point with density of states (8 atoms, 6×6×6 k-mesh, 12×12×12 k-mesh for the density of states): 12 s on 16 vCPUs (AMD EPYC).", "Together these used 20 vCPU-minutes."]}}